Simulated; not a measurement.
{"title": "Si₂H₆(g) → SiH₃* + SiH₃*, at an adatom and the nearest rest atom (bare Al and bare Al) on AlN(0001)-2×2 with Al adatoms", "sort": "dissociative adsorption", "process": "epitaxy on AlN from the vapour, or its doping, pretreatment or contamination", "equation": "Si₂H₆(g) → SiH₃* + SiH₃*", "surface": "AlN(0001)-2×2 with Al adatoms: the face that ends in Al, with one adatom over a second-layer atom (the T4 site) and one rest atom in each 2×2 unit. It is clean. The site is an adatom and the nearest rest atom (Al and Al), which are bare. In the equation, * marks a group on the surface.", "molecules": ["disilane"], "series": [{"series": "dissociative adsorption, as the reaction changes (crystal: AlN; face: (0001)-2×2 with metal adatoms; cover of the other sites: none; at an adatom and the nearest rest atom (bare Al and bare Al))", "what_changes": "the reaction", "here": "Si₂H₆(g) → SiH₃* + SiH₃*"}, {"series": "dissociative adsorption, as the crystal changes (reaction: Si₂H₆(g) → SiH₃* + SiH₃*; face: (0001)-2×2 with metal adatoms; cover of the other sites: none; site: an adatom and the nearest rest atom)", "what_changes": "the crystal", "here": "AlN, at an adatom and the nearest rest atom (bare Al and bare Al)"}, {"series": "dissociative adsorption, as the face changes (reaction: Si₂H₆(g) → SiH₃* + SiH₃*; crystal: AlN; cover of the other sites: none)", "what_changes": "the face", "here": "(0001)-2×2 with metal adatoms, at an adatom and the nearest rest atom (bare Al and bare Al)"}], "method": {"slab": "The slab has 8 atomic layers, and was built at the bulk's r²SCAN+rVV10 lattice constants. Its lowest two layers are held, as is the underside's ending of H on three dangling bonds in four and BF₃ on the fourth. The top's reconstruction and cover were chosen, and weren't tested against others. For this record DFT relaxed all but the 45 held atoms of the slab's 120 (Al₅₁B₃N₄₈H₉F₉), in a periodic cell of 10.75 by 10.75 Å at 120° (1.00 nm²) that is 30 Å high. Any DFT that went into making the slab beforehand, as for its lattice constants, was done in our DFT code, another plane-wave PAW code.", "dft": "Plane-wave PAW DFT in VASP 6.6.1, with a cutoff of 500 eV, a 2×2 mesh of k-points shifted from Γ by 0.5 and 0.5 of a step, Gaussian smearing of 0.02 eV and a dipole correction. Each gas is one molecule in a box, at the same cutoff. The PAW datasets are VASP's Al, B_GW, F_GW_new, H_GW, N_GW_new and Si, whose projectors are applied in real space on slabs. Structures were converged on r²SCAN+rVV10's own forces, to 0.03 eV/Å unless a doubt says otherwise, by our optimiser, in which a learned potential only chooses the next point. Each energy is then a single point from a fresh start, with its total moment held at a whole number. Where a closed shell on a slab had orbitals that polarise easily, or a narrow gap, a start with opposed moments was tried too, and a triplet if that won, if the gap was narrow or, in r²SCAN+rVV10, if one atom had filled and empty levels close together. A molecule with a small gap was tried at other total moments. Other methods began from r²SCAN+rVV10's moments, and on a slab kept an open shell's total. The lowest state is given, and that search can miss a lower one. The values in HSE06-D3(BJ), rev-vdW-DF2 and RPBE are such single points on r²SCAN+rVV10's structures, and not those methods' own minima or saddles. RPBE has no dispersion term, so can put a state that dispersion binds, as it does a large adsorbed molecule, far too high. Short launches in RPBE start each run, seed its spins, and print the charges of r²SCAN+rVV10's orbitals, which they then hold still. Their energies and forces, of which VASP can warn, aren't used.", "search": "Paths were searched with the potential PET-MAD (PET-MAD-S 1.6, learned from r²SCAN without spin), with D3(BJ) added. From 2 choices of reacting atoms it relaxed 311 poses with the bonds half made, tried to climb from 35 of them to saddles, and drove the bonds from 78 other starts, and found 5 paths, repeats included. The choices were of these sorts: SiH₃ goes to the Al adatom and SiH₃ to the Al rest atom; SiH₃ goes to the Al rest atom and SiH₃ to the Al adatom. 2 of the lowest paths were then tried in DFT. The record gives one that runs downhill from the gas if there is one, and otherwise the lowest, preferring those without side reactions. Each saddle has a negative curvature in DFT, and was followed down on both sides. A lower path, or another reaction altogether, may exist. Any barrier between the gas and the path's start wasn't searched for in DFT.", "zero_point_terms": "They are harmonic, from the vibrations of 16 atoms at and around the reacting bonds, with all the others held. Each is for r²SCAN+rVV10's own states, and needn't suit a method whose value is between others. DFT's are from central differences of 0.03 Å, which soften the turning of an X–H, so that a free H₂'s or HF's reads up to about 200i cm⁻¹. "}, "known_errors": ["This sort of step missed our check against measurements. Against 3 measured activation energies of hydrides' and HCl's sticking on Si(001) and Ge(001), with zero-point terms added and the lowest of our mechanisms for each, r²SCAN+rVV10 was off by 0.33 eV on average (98% of their mean size), and too low in each. On the same structures the error was 0.26 eV (77%) in HSE06-D3(BJ), 0.21 eV (62%) in rev-vdW-DF2, 0.19 eV (57%) in RPBE. An apparent activation energy of sticking is only a rough measure of the saddle's energy from the gas. These checks, and any counts of repeated searches, are from calculations in our DFT code, another code. On our DFT code's structures for 81 cases, VASP's barriers and energies differed from that code's by a mean 0.016 eV in r²SCAN+rVV10 (1.4% of their mean size), by 0.009 eV or less in HSE06-D3(BJ) and RPBE (under 1%), and by 0.031 eV in rev-vdW-DF2 (3%). In the 38 quickest of 64 cases that were repeated whole, r²SCAN+rVV10's values differed by a median 0.013 eV (1%). But three of those searches ended with another path or site, and had values up to fourfold, or 1.5 eV, apart.", "In 94 random steps of this kind, a second search with two to four times the tries found a path more than 0.1 eV lower, or one with no barrier, in 6, where barriers averaged 1.0 eV. Six slower ones hadn't ended, and neither search can find a mechanism that wasn't among its routes.", "In our DFT code, a finer k-mesh moved barriers and reaction energies by under 0.01 eV on average (under 1%), and by 0.17 eV at most.", "Energies are electronic ones, extrapolated to no smearing, with no zero-point, thermal or entropy terms and no spin–orbit coupling. They hold for this slab and coverage, and the slab's size wasn't varied for this case."], "doubts": ["Some of these results are doubtful; see the notes after them."], "reacting_bonds": {"site_and_mechanism": "SiH₃ goes to the Al adatom and SiH₃ to the Al rest atom", "bonds_to_form": ["Si121–Al119", "Si122–Al3"], "bonds_to_break": ["Si121–Si122"]}, "outcome": "One saddle was found on the path.", "values": [{"quantity": "barrier", "definition": "The energy of the saddle less that of the path's start.", "eV": {"r²SCAN+rVV10": 0.15, "HSE06-D3(BJ)": 0.23, "rev-vdW-DF2": 0.14, "RPBE": 0.04}, "agreement": "The slab's 3 methods with dispersion span 0.09 eV, or 60% of r²SCAN+rVV10's value.", "zero_point_term_to_add_eV": {"r²SCAN+rVV10": -0.01}}, {"quantity": "saddle's energy from the gas", "definition": "The energy of the saddle less that of the reactants apart. It's negative where the saddle lies below the gas's level.", "eV": {"r²SCAN+rVV10": -0.8, "HSE06-D3(BJ)": -0.98, "rev-vdW-DF2": -0.7, "RPBE": -0.03}, "agreement": "The slab's 3 methods with dispersion agree on the sign, and span 0.28 eV, or 35% of r²SCAN+rVV10's value.", "zero_point_term_to_add_eV": {"r²SCAN+rVV10": 0.01}}, {"quantity": "reverse barrier, with further reactions", "definition": "The energy of the saddle less that of the path's end.", "eV": {"r²SCAN+rVV10": 1.06, "HSE06-D3(BJ)": 1.1, "rev-vdW-DF2": 1.02, "RPBE": 1.1}, "agreement": "The slab's 3 methods with dispersion span 0.08 eV, or 8% of r²SCAN+rVV10's value.", "zero_point_term_to_add_eV": {"r²SCAN+rVV10": -0.02}}, {"quantity": "adsorption energy", "definition": "The energy of the path's start less that of the reactants apart. It's negative where the gas binds, before it reacts. Only places near the reacting sites were searched.", "eV": {"r²SCAN+rVV10": -0.95, "HSE06-D3(BJ)": -1.21, "rev-vdW-DF2": -0.84, "RPBE": -0.07}, "agreement": "The slab's 3 methods with dispersion agree on the sign, and span 0.37 eV, or 39% of r²SCAN+rVV10's value. RPBE, without dispersion, has the same sign as r²SCAN+rVV10.", "zero_point_term_to_add_eV": {"r²SCAN+rVV10": 0.02}}, {"quantity": "reaction energy, with further reactions", "definition": "The energy of the path's end less that of the reactants apart. It's negative where the step releases energy. The product is the minimum in which this path ends, and may not be the lowest.", "eV": {"r²SCAN+rVV10": -1.86, "HSE06-D3(BJ)": -2.07, "rev-vdW-DF2": -1.72, "RPBE": -1.13}, "agreement": "The slab's 3 methods with dispersion agree on the sign, and span 0.35 eV, or 19% of r²SCAN+rVV10's value. RPBE, without dispersion, has the same sign as r²SCAN+rVV10.", "zero_point_term_to_add_eV": {"r²SCAN+rVV10": 0.03}}], "rate_constants": {"about": "log₁₀ of rates in s⁻¹ over one saddle at one site, by harmonic transition-state theory. Each takes its method's energies, and r²SCAN+rVV10's quantum vibrations of the atoms that the zero-point terms cover, with those under 50 cm⁻¹ raised to that. The spread is that of the methods with dispersion. It isn't the whole error, since tunnelling, other paths, anharmonic motion and the other atoms' entropy are left out. None is given where a barrier is too low for the theory, or from a molecule that the method binds by under 3kT. They haven't been checked against measurements, and aren't rates of growth or etching.", "tables": [{"of": "From the gas over the saddle. It's for a free site and an ideal gas at 1 Torr, and holds while adsorbed molecules mostly desorb again. None is given where they would mostly fill the site.", "rates": [{"celsius": 1100, "log10_per_second": {"r²SCAN+rVV10": 4.1, "HSE06-D3(BJ)": null, "rev-vdW-DF2": 3.8, "RPBE": 1.3}}, {"celsius": 1350, "log10_per_second": {"r²SCAN+rVV10": 3.8, "HSE06-D3(BJ)": 4.4, "rev-vdW-DF2": 3.5, "RPBE": 1.4}, "spread_in_decades": 0.9}, {"celsius": 1600, "log10_per_second": {"r²SCAN+rVV10": 3.6, "HSE06-D3(BJ)": 4.1, "rev-vdW-DF2": 3.3, "RPBE": 1.5}, "spread_in_decades": 0.8}]}, {"of": "From the path's start over the saddle. The molecule can desorb instead, so this doesn't rank gases by how readily they react.", "rates": [{"celsius": 1100, "log10_per_second": {"r²SCAN+rVV10": 11.9, "HSE06-D3(BJ)": 11.6, "rev-vdW-DF2": 11.9, "RPBE": null}, "spread_in_decades": 0.3}, {"celsius": 1350, "log10_per_second": {"r²SCAN+rVV10": 12.0, "HSE06-D3(BJ)": 11.7, "rev-vdW-DF2": 12.0, "RPBE": null}, "spread_in_decades": 0.3}, {"celsius": 1600, "log10_per_second": {"r²SCAN+rVV10": 12.0, "HSE06-D3(BJ)": 11.8, "rev-vdW-DF2": 12.1, "RPBE": null}, "spread_in_decades": 0.3}]}]}, "notes": ["HSE06-D3(BJ)'s exact exchange is on VASP's coarser grid (PRECFOCK = Fast). "], "states": {"about": "All of these are r²SCAN+rVV10's, unless a key names another method. An atom's number is its place in the cell, and a bonded neighbour is any atom within about 1.3 times the sum of the covalent radii, which at a saddle can be a mere contact. Energies count from the surface before the step, with any arriving gas far away. An imaginary wavenumber is from DFT's curvature along a direction that the optimiser's model gave, so its size is roughly a lower limit. Stiff vibrations are the harmonic ones above 1300 cm⁻¹, of the atoms around the reacting bonds alone. A slab's gap and edges are those of the whole thin slab at its k-points, surface states and underside included, so they aren't the material's own. Those points omit Γ, so they can overstate even the slab's gap, and serve only to compare states. Where a molecule has no bound empty level, its LUMO is a state of its box. The dipole is the whole cell's, and is positive where its positive end is on top. Bader's charges are from VASP's smooth valence density, in basins that critic2 found, and in tests lay up to 0.23 e from those of our DFT code (about 6% of Si's, and 10% of H's). Bader's charges are left out where their basins were doubtful, and on a slab with covalent bonds between like atoms, where their signs can mislead. Hirshfeld's are on another scale, and are usually several times smaller. ", "in_order": [{"state": "the surface before the step", "is": "a minimum", "bonded_neighbours_Å": {"Al3": "N17 1.86, N13 1.86, N15 1.86", "Al119": "Al4 2.53, Al6 2.53, Al1 2.53"}, "hirshfeld_charges_e": {"Al3": 0.49, "Al119": -0.02}, "gap_eV": {"r²SCAN+rVV10": 1.51, "HSE06-D3(BJ)": 1.88}, "band_edges_from_the_vacuum_eV": {"r²SCAN+rVV10": {"highest_filled": -4.51, "lowest_empty": -3.0}, "HSE06-D3(BJ)": {"highest_filled": -4.66, "lowest_empty": -2.78}}, "dipole_e_Å": 0.68}, {"state": "the arriving gas", "is": "a molecule of Si₂H₆", "lengths_Å": {"Si121–Si122": 2.33}, "stiff_vibrations_per_cm": [2206, 2213, 2216, 2217, 2226, 2227], "bonded_neighbours_Å": {"Si121": "H126 1.48, H127 1.48, H128 1.48, Si122 2.33"}, "bader_charges_e": {"Si121": 1.92, "Si122": 1.92}, "hirshfeld_charges_e": {"Si121": 0.22, "Si122": 0.22}, "homo_lumo_gap_eV": {"r²SCAN+rVV10": 7.19, "HSE06-D3(BJ)": 7.48}}, {"state": "the path's start", "is": "a minimum", "energy_eV": -0.95, "lengths_Å": {"Si121–Al119": 2.72, "Si122–Al3": 3.25, "Si121–Si122": 2.33}, "stiff_vibrations_per_cm": [1592, 2097, 2179, 2231, 2235, 2265], "bonded_neighbours_Å": {"Al119": "H128 1.82, Al4 2.55, Al6 2.56, Al1 2.58, Si121 2.72", "Si121": "H126 1.48, H127 1.50, H128 1.58, Si122 2.33, Al119 2.72"}, "hirshfeld_charges_e": {"Al3": 0.42, "Al119": -0.04, "Si121": 0.2, "Si122": 0.24}, "gap_eV": {"r²SCAN+rVV10": 1.55, "HSE06-D3(BJ)": 1.95}, "dipole_e_Å": 0.84}, {"state": "the saddle", "is": "a saddle", "energy_eV": -0.8, "lengths_Å": {"Si121–Al119": 2.76, "Si122–Al3": 3.24, "Si121–Si122": 2.34}, "angles_deg": {"Si122–Si121–Al119": 71, "Si121–Si122–Al3": 134}, "stiff_vibrations_per_cm": [1838, 1955, 2108, 2158, 2229, 2244], "bonded_neighbours_Å": {"Al119": "H128 1.87, Al4 2.55, Al6 2.57, Al1 2.60, Si121 2.76, Si122 2.99", "Si121": "H126 1.48, H127 1.49, H128 1.55, Si122 2.34, Al119 2.76"}, "hirshfeld_charges_e": {"Al3": 0.41, "Al119": -0.03, "Si121": 0.23, "Si122": 0.2}, "gap_eV": {"r²SCAN+rVV10": 1.49, "HSE06-D3(BJ)": 1.88}, "dipole_e_Å": 0.89}, {"state": "the path's end", "is": "a minimum", "energy_eV": -1.86, "lengths_Å": {"Si121–Al119": 2.48, "Si122–Al3": 2.95, "Si121–Si122": 3.15}, "stiff_vibrations_per_cm": [1913, 2153, 2176, 2179, 2186, 2199], "bonded_neighbours_Å": {"Al119": "Si122 2.47, Si121 2.48, Al4 2.56, Al6 2.75, Al1 2.87", "Si121": "H126 1.49, H127 1.49, H128 1.49, Al119 2.48"}, "hirshfeld_charges_e": {"Al3": 0.4, "Al119": -0.02, "Si121": 0.15, "Si122": 0.16}, "gap_eV": {"r²SCAN+rVV10": 1.57, "HSE06-D3(BJ)": 1.95}, "dipole_e_Å": 0.49}]}, "structures": {"about": "Positions in Å of the reacting groups and the atoms that hold them, with the vacuum along +z. The slab is periodic in its plane, so two bonded atoms may be printed a cell apart. The minima and saddles are r²SCAN+rVV10's."}, "notes_on_the_results": {"doubts": ["At the path's end both halves lie nearest to Al119, for the atoms' sizes. So one hasn't wholly moved to its own site, and the way on to there wasn't calculated.", "At the path's end one of a fragment's own H atoms bridges to its site. The equation's product has no such bridge, and the way on to it wasn't calculated.", "The equation doesn't show that, and the energies include it.", "At the saddle none of the step's own bonds is clearly forming or breaking: each is either well beyond a bond's length or little changed by the unstable mode, in which H124 moves most. So it's either a very loose saddle or that of another motion on the way, such as a group's turning. Values that rest on it are this path's, and a better path may lie lower."]}, "run_times": ["relaxations with the learned potential PET-MAD and D3(BJ) (120 atoms): 44 s on 8 vCPUs (AMD EPYC).", "search for the step's paths with the learned potential PET-MAD and D3(BJ), 2 runs (128 atoms): 6,818 to 18,247 s each on 16 vCPUs (AMD EPYC).", "search for the lowest product with the learned potential PET-MAD and D3(BJ) (128 atoms): 711 s on 16 vCPUs (AMD EPYC).", "r²SCAN+rVV10 relaxation in VASP, with the learned potential PET-MAD choosing the steps, 8 runs (120 to 128 atoms): 972 to 2,055 s each on 32 vCPUs (AMD EPYC, Intel Xeon).", "r²SCAN+rVV10 single point in VASP, after a rough start in RPBE, 11 runs (120 to 128 atoms): 317 to 785 s each on 32 vCPUs (AMD EPYC, Intel Xeon).", "r²SCAN+rVV10 relaxation of a molecule in VASP, with the learned potential PET-MAD choosing the steps (8 atoms): 123 s on 8 vCPUs (AMD EPYC).", "r²SCAN+rVV10 single point of a molecule in VASP, after a rough start in RPBE (8 atoms): 136 s on 8 vCPUs (AMD EPYC).", "rev-vdW-DF2 single point of a molecule in VASP, after a rough start in RPBE (8 atoms): 43 s on 8 vCPUs (AMD EPYC).", "RPBE single point of a molecule in VASP, after a rough start in RPBE (8 atoms): 23 s on 8 vCPUs (AMD EPYC).", "HSE06-D3(BJ) single point of a molecule in VASP, after a rough start in RPBE (8 atoms): 31 s on 8 vCPUs (AMD EPYC).", "rev-vdW-DF2 single point in VASP, after a rough start in RPBE, 6 runs (120 to 128 atoms): 364 to 506 s each on 16 vCPUs (AMD EPYC, Intel Xeon).", "RPBE single point in VASP, after a rough start in RPBE, 6 runs (120 to 128 atoms): 285 to 323 s each on 16 vCPUs (AMD EPYC).", "HSE06-D3(BJ) single point in VASP, after a rough start in RPBE, 6 runs (120 to 128 atoms): 1,301 to 12,809 s each on 32 vCPUs (AMD EPYC, Intel Xeon).", "r²SCAN+rVV10 force constants by finite differences in VASP, 6 runs (120 to 128 atoms): 6,438 to 20,001 s each on 32 vCPUs (AMD EPYC, Intel Xeon).", "r²SCAN+rVV10 force constants by finite differences in VASP (8 atoms): 1,720 s on 8 vCPUs (AMD EPYC).", "r²SCAN+rVV10 search for saddles and their ends in VASP, with the learned potential PET-MAD choosing the steps (128 atoms): 9,793 s on 32 vCPUs (Intel Xeon)."]}